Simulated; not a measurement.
{"formula": "YBO2Se", "space_group": "Cmc2_1", "property": "piezoelectric response", "method": {"name": "r²SCAN, from the Berry phases and stresses of strained cells, the Born charges and the vibrations at Γ, at 0 K", "program": "dft", "known_error": "In our tests of r²SCAN on three crystals like wurtzite, d₃₃ was 2 to 20% from the measured one, and a soft crystal's coefficients, or those whose electrons' and atoms' parts largely cancel, can be much further off."}, "notes": ["The coefficients are the independent ones of one domain, in Voigt's notation, with x along a and y in the plane of a and b. e is for a held strain, and d for a free crystal.", "The remaining notes are on the crystal's structure and ground state.", "The gap in r²SCAN is typically 20 to 30% too narrow, by our tests."], "caution": "Some of these results are doubtful; see the notes after them.", "values": {"largest_longitudinal_e_C_per_m2": 0.15, "largest_longitudinal_d_pC_per_N": 0.8, "largest_shear_d_pC_per_N": 1.0, "size_of_hydrostatic_d_pC_per_N": 0.7, "largest_longitudinal_g_mV_m_per_N": 8.4, "largest_thickness_coupling_k2_percent": 0.1, "largest_shear_thickness_coupling_k2_percent": 0.0, "largest_clamped_film_e31f_C_per_m2": 0.07, "largest_harvesting_figure_GPa": 0.1, "e_C_per_m2": {"e15": 0.0, "e24": 0.02, "e31": 0.04, "e32": -0.04, "e33": -0.15}, "d_pC_per_N": {"d15": -0.1, "d24": 0.4, "d31": 0.5, "d32": -0.4, "d33": -0.8}, "elastic_constants_GPa": {"C11": 128, "C12": 24.3, "C13": 23.2, "C22": 73.1, "C23": 31.1, "C33": 190, "C44": 47.0, "C55": 19.1, "C66": 0.8}}, "structure": {"cell": {"a": 5.636, "b": 16.49, "c": 4.18}, "sites": [["Y", "4a", 0, 0.1805, 0], ["B", "4a", 0, 0.0403, 0.4118], ["O", "4a", 0, 0.0315, 0.0808], ["O", "4a", 0, 0.116, 0.5155], ["Se", "4a", 0, 0.3101, 0.5077]], "relaxed_in": "r²SCAN", "starting_structure": "a calculated one from the Open Quantum Materials Database"}, "ground_state": {"method": "r²SCAN", "program": "dft", "energy_above_hull_meV_per_atom": 0, "magnetic_order": "none"}, "notes_on_the_results": {"notes": ["The longitudinal e is largest in size along c, at −0.15 C/m². Of that, +0.22 comes from the electrons with the atoms held, and −0.37 from the atoms' shifts, to which the vibration at 212 cm⁻¹ (47% O, 33% Y and 20% B, by kinetic energy) gives −0.50.", "A plate's most nearly longitudinal thickness vibration has a coupling k² of up to 0.1%, with the plate's normal along c. Along it, the static permittivity with the cell held is 10.5, and the stiffness against stretching is 190 GPa. A shear thickness vibration's k² is under 0.1% in any cut.", "In a film that its substrate holds in the plane, the transverse coefficient e₃₁,f, which is the charge on its faces for a stretch in the plane, is up to 0.07 C/m² in size, with the film's normal along (x, y, z) = (0.14, 0.85, 0.51). The harvesting figure e₃₁,f²/ε is up to 0.1 GPa, with the normal along (x, y, z) = (0.00, 0.88, 0.48), where the film's relative permittivity is 7.2.", "In size, the largest longitudinal d is 0.8 pC/N, along c. The largest voltage coefficient g of a plate with electrodes on its faces, which is d over the free crystal's permittivity, both along its normal, is 8.4 mV m/N, along c. The largest shear coefficient of any cut is 1.0 pC/N in size, with the field along (x, y, z) = (0.00, 0.50, 0.86), and the shear in the plane normal to the field. The hydrostatic coefficient, which is the polarisation that an equal pressure on all sides gives, is 0.7 pC/N in size. For a field along the polar axis, in whichever sense gives the larger result, the least of the three principal strain coefficients is −0.5 pC/N. That is no further from zero than its error of 0.8 pC/N, so its sign isn't settled.", "The stiffness against its softest strain is too small, or too uncertain, to tell whether the structure is mechanically stable."]}, "run_times": {"this_property": ["r²SCAN DFPT Γ-point phonons, permittivity and Born charges with their ground state (10 atoms, 48 k-points, 96-point k-mesh for the field's response in a reduced basis): 87 s on 16 vCPUs (AMD EPYC).", "r²SCAN single point with Berry-phase polarisation, 7 runs (10 atoms, 150 k-points): 23 to 38 s each on 4 vCPUs (AMD EPYC), summing to 3.2 min.", "Together these used 36 vCPU-minutes."]}}